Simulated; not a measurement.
{"formula": "MgZrN2", "space_group": "R-3m", "property": "point defect", "of": {"defect": "Nb on Zr's site"}, "method": {"name": "r²SCAN supercell at one k-point, searched from several starting structures in PBEsol, relaxed in VASP, given its energies by single points in our DFT code, corrected for its size, and set against HSE06's band edges", "program": "VASP 6.6.1 for the supercells' structures, with our DFT code for their energies, our DFT code for the band edges and the permittivity, and pydefect 0.10.1 for the correction", "known_error": "Twenty donors' levels were 0.15 eV from measured ones on average, but the seven deeper than 0.1 eV were 0.4 off and the worst 1.4; formation energies were 0.5 eV off for Schottky and Frenkel pairs, nearly all in halides, and a like calculation of neutral oxygen vacancies was 0.8 eV off. All those tests but the oxygen vacancies' had VASP's energies for the supercells, and not our DFT code's. The cells weren't relaxed again in our DFT code, which would usually change the energies only slightly."}, "notes": ["Charges from +1 to −3 were calculated, in a supercell of 60 atoms whose images lie 9.6 Å apart. There, at one mean-value k-point, away from Γ, VASP relaxed 18 defect structures with PBEsol, and then, with r²SCAN, the best at each charge that the defect held. A relaxation stops, often at its first step in the second functional, once it is predicted to gain under 4 meV more in the first or 8 meV in the second, and that gain is counted. One that runs out of steps may have up to 50 meV left. The size correction (after Kumagai and Oba) uses a static permittivity of 24 to 62 by axis.", "Where Nb has a partly filled d or f shell, its levels are less sure, since r²SCAN misplaces such a shell.", "Only the nearest neighbours are listed, so longer bonds may be left out.", "The remaining notes are on the crystal's structure and ground state.", "The gap in r²SCAN is typically 20 to 30% too narrow, by our tests."], "caution": "Some of these results are doubtful; see the notes after them.", "values": {"host_band_gap_eV": 2.04, "stable_charges": [1, 0], "transition_levels": [{"charges": "+1/0", "above_valence_band_eV": 2.04, "below_conduction_band_eV": 0.0, "kind": "shallow donor"}], "formation_energy_with_fermi_level_at_valence_band_top_eV": {"+1": -1.48, "0": 0.56}, "formation_energy_with_fermi_level_in_mid_gap_eV": -0.46, "growth_for_these_energies": {"favours_the_defect": "most", "chemical_potentials_from_elements_at_0_K_eV": {"Nb": -2.01, "Zr": -3.16}, "in_equilibrium_with": ["solid MgNb₂N₃ from our own calculations", "solid Mg₂NbN₃ from the Materials Project"]}}, "structure": {"cell": {"a": 3.214, "c": 15.383}, "sites": [["Mg", "3a", 0, 0, 0], ["Zr", "3b", 0, 0, 0.5], ["N", "6c", 0, 0, 0.2461]], "relaxed_in": "r²SCAN", "starting_structure": "a calculated one from the Alexandria database"}, "ground_state": {"method": "r²SCAN", "program": "our DFT code", "energy_above_hull_meV_per_atom": 11, "magnetic_order": "none"}, "notes_on_the_results": {"notes": ["Aligned by the mean electrostatic potential, HSE06's valence-band top lies 0.51 eV below r²SCAN's, and its conduction-band bottom 0.08 eV above r²SCAN's, whose gap is 1.45 eV with the supercell's settings. Unless it is said below, a deep level stays put while those edges move, so its depth changes by that edge's shift.", "The formation energies and levels are from single points in our DFT code with r²SCAN, at the same k-point, on the structures that VASP relaxed: the perfect cell's and the defect's at charges of +1, 0, −1, −2 and −3. The elements' energies are our DFT code's too, as the chemical potentials are. The structures, the spins, the orbitals that decide which states count and the band masses are VASP's. So are r²SCAN's own gap and band edges above.", "The level (+1/0) is shallow: no deeper state of its electron was found by a search that began in PBEsol, and a hydrogen-like model with a calculated band mass of 0.38 free-electron masses binds it by under 0.01 eV.", "At a charge of +1, it has 6 N at 2.16 Å, where Zr had 6 N at 2.22 Å.", "With the Fermi level at the valence-band top, the formation energy is 3.52 eV at a charge of −1, 6.24 eV at −2 and 9.14 eV at −3. By these runs those charges are never stable, and in a larger cell the defect may not keep them.", "N₂ is taken as no richer than at 1000 K and 1 bar, and all else is at 0 K. With the Fermi level less than 1.48 eV above the valence-band top its energy is below zero, so it would form until it had pushed the Fermi level back.", "The remaining notes are on the crystal's structure and ground state.", "The crystal lies 11 meV per atom above another structure of this formula, one from the Materials Project in space group I4_1/amd."]}, "run_times": {"this_property": ["Our DFT code, r²SCAN single point (4 atoms, 196 k-points): 5 s on 4 vCPUs (AMD EPYC).", "Our DFT code, HSE06 single point with band energies (4 atoms, 432 k-points, bands at 2 k-points): 21 s on 16 vCPUs (AMD EPYC).", "Our DFT code, r²SCAN single point with band energies (4 atoms, 500 k-points, bands at 4 k-points): 5 s on 4 vCPUs (AMD EPYC).", "Our DFT code, r²SCAN DFPT Γ-point phonons, permittivity and Born charges with their ground state (4 atoms, 338 k-points, further k-points of its own for the field's response): 26 s on 4 vCPUs (AMD EPYC).", "pydefect, finite-size charge corrections, 27 runs: 2 to 3 s each on 4 vCPUs (Intel Xeon), summing to 57 s.", "Our DFT code, r²SCAN single point, 6 runs (60 atoms, 1 k-point): from 14 s to 1.8 min (spin-polarised, charged cell) on 4 vCPUs (Intel Xeon), summing to 7.0 min.", "Its runs, timed or not, include those on the perfect crystal, and any on an element, but not those behind its hull of competing phases."]}}